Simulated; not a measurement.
{"formula": "YRu3Si2", "space_group": "P6/mmm", "property": "optical response and colour of a metal", "method": {"name": "r²SCAN", "program": "dft", "known_error": "In our tests on 21 metals, its reflectance near 633 nm missed the measured one by 4 percentage points in the median, but by 19 to 28 in copper, TiN and AuAl₂, and in an earlier test by 38 in VN."}, "notes": ["The spectrum is that of independent particles, without local fields or spin–orbit coupling. The free electrons' damping isn't calculated, but taken as 0.1 eV. The transitions between bands are smeared by 0.1 eV, and their lifetimes, which would smooth peaks and dips, are left out.", "A reflectance is a flat surface's at normal incidence, and the colour is that of its mirror reflection in daylight. They and ε are means over polarisations. The film is free-standing and has that mean ε, and the sunlight is AM1.5G. The sphere is far smaller than the wavelength, and a value for a range is a mean over photon energy. The dip is the lowest clear local minimum from 390 to 750 nm, and its place is only rough.", "These are the figures of the magnetic order that is given, and can change much with that order. The plasma energy and colour can be far off if the moments are false.", "The lowest plasmon is taken as the first energy at which ε₁ rises through zero with an ε₂ under 2, or under 5 if that zero is sharp. The strongest peak of energy loss can lie far higher. Over 8 eV ε₁ often grazes zero, so the plasmon can be many eV wide, and another zero could have counted. Its energy hasn't been tested against measurement."], "caution": "The crystal's structure or ground state is in some doubt; see the notes after the results.", "structure": {"cell": {"a": 5.52, "c": 3.63}, "sites": [["Y", "1a", 0, 0, 0], ["Ru", "3g", 0.5, 0, 0.5], ["Si", "2c", "1/3", "2/3", 0]], "relaxed_in": "r²SCAN", "starting_structure": "a calculated one from the Materials Project"}, "values": {"unscreened_plasma_energy_of_free_electrons_eV": 5.43, "least_unscreened_plasma_energy_over_polarisations_eV": 3.0, "polarisation_of_plasmon_and_onset": "along c", "lowest_plasmon_eV": 19.31, "interband_onset_eV": null, "reflectance_percent": {"450 nm": 41, "550 nm": 52, "633 nm": 60, "650 nm": 62}, "permittivity_at_633_nm": {"ε1": -5.7, "ε2": 10}, "dip_in_reflectance": {"wavelength_nm": 440, "reflectance_percent": 40}, "interband_ε2": {"0.5 eV": 59, "0.75 eV": 47, "1 eV": 43, "1.25 eV": 28, "1.5 eV": 18, "2 eV": 9.4, "3 eV": 12, "5 eV": 6.6}, "plasmonic_quality_−ε1/ε2_at_633_nm": 0.58, "colour_CIELAB": {"L*": 78, "a*": 0, "b*": 11, "C*": 11}, "sunlight_absorbed_by_an_opaque_piece_percent": 36, "daylight_through_a_10_nm_film_percent": 37, "width_of_hyperbolic_range_eV": 0.0, "absorption_of_a_small_sphere_in_water_um2_per_um3": {"400 to 700 nm": 21, "700 to 1350 nm": 3.9}, "mean_interband_ε2_from_800_to_2500_nm": 38}, "ground_state": {"method": "r²SCAN", "program": "dft", "energy_above_hull_meV_per_atom": 113, "magnetic_order": "ferromagnetic", "kind_of_order_is_decided_in_this_method": false}, "notes_on_the_results": {"notes": ["The free electrons' plasma energy is 5.43 eV (3.0 across c and 8.4 along c). The plasmon is given for light polarised along c, where the crystal conducts best. That polarisation's ε₁ first rises through zero at 2.67 eV, but with an ε₂ of 6.3 that is too damped to count as a plasmon. The lowest zero that is sharp, or has little loss, is the plasmon at 19.31 eV.", "Up to 8 eV, the mean ε₂ of the transitions between bands has local peaks of 12 at 3.2 eV and 8.0 at 7.0 eV. For light polarised along c, the ε₂ of the transitions between bands is already over 1 at 0.3 eV, the lowest energy that is looked at, so no onset is given. A clear window, in which it stays under 1 just above the plasmon, is looked for only where the plasmon lies under 5 eV.", "At 633 nm, by axis, ε is −1.9 + 12i across c and −13 + 5.9i along c. Depending on the polarisation, it reflects 49% across c and 82% along c, a contrast of 33 points.", "Between 0.5 and 5 eV, a small sphere of it in water absorbs with its most prominent peak at 2.60 eV, where its cross-section for each volume is 27 μm² per μm³ and ε is −1.4 + 6.1i. By 5 eV that cross-section has risen further, to 47. The sphere's plasmon needs ε₁ near −3.5 and a small ε₂.", "From 6.02 eV to 7.56 eV, ε₁ is negative for one polarisation and positive for another, and that is the widest of several such stretches. But to count as hyperbolic it has to be larger in size than ε₂ in both, and no such range is 0.05 eV wide. Within that stretch it comes nearest at 6.96 eV, where ε is 2.7 + 8.9i across c and −1.6 + 6.3i along c.", "The remaining notes are on the crystal's structure and ground state.", "The magnetic order is undecided, since the lowest states are too close to rank with confidence. DFT often gives a metal weak moments that the real one lacks, so this one's may not be real.", "The ground state leaves out spin–orbit coupling, which is strong on Ru, and can change or remove the moments, and with them the order and any gap."]}, "run_times": {"this_property": ["r²SCAN single point with independent-particle optics (6 atoms, 1,134 k-points, 50 empty bands, spin-polarised): 13 min on 4 vCPUs (AMD EPYC)."]}}